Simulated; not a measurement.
{"formula": "Tl3NpTi2Te6", "space_group": "C2/m", "property": "Mössbauer parameters", "of": {"nucleus": "237Np"}, "method": {"name": "r²SCAN+rVV10", "program": "dft", "known_error": "In our tests its isomer shifts missed 6 measured ones by 6 mm/s on average, of a range of 92."}, "notes": ["The parameters are for atoms at rest. They are calculated with harder PAW data than usual. Velocities are for the γ ray of 59.54 keV. The coupling is eQVzz, for the ground level's tabulated quadrupole moment Q of +3886 mb (Stone, IAEA, INDC(NDS)-0833, 2021).", "The isomer shift is against NpAl₂, from the density at the nucleus by a straight line that is fitted to the measured shifts of 6 sites. So few sites, of which only one is in a metal, make the known error itself unsure. The one of Np(VI) was missed by 16 mm/s when it was left out of the fit. We haven't compared this nucleus's calculated couplings with measured ones.", "Spin–orbit coupling is left out, which can move the gradients at and beside Tl, Np and Te. In our tests it moved some heavy elements' by next to nothing, and Bi's in Bi₂Se₃ by over half.", "The gradients are those of the magnetic state, whose order, uneven filling of the orbitals or slight distortion can give a site a gradient or an asymmetry that the structure's symmetry forbids.", "The remaining notes are on the crystal's structure and ground state.", "A partly filled 5f shell has several states in r²SCAN, and a calculation can end in one that is up to 0.1 eV per atom above the lowest, with another gap and another ranking of the magnetic orders. In our tests, r²SCAN's volumes for metals with moments on uranium, plutonium or americium ran from 6% too small to 15% too large.", "The ground state's moments on neptunium are the spins alone, without the orbital moments that spin–orbit coupling brings. The real moments on neptunium, and their order, may be quite different, and in many such metals they vanish.", "DFT can miss strong correlation in the 5f bands of neptunium, so the real states at the Fermi level may be quite different.", "r²SCAN+rVV10 can give a metal moments that are too large, or that the real one lacks, and can choose the wrong order."], "caution": "The crystal's structure or ground state is in some doubt; see the notes after the results.", "structure": {"cell": {"a": 7.358, "b": 12.729, "c": 8.359, "beta": 106.29}, "sites": [["Tl", "2a", 0, 0, 0], ["Tl", "4g", 0, 0.3453, 0], ["Np", "2d", 0, 0.5, 0.5], ["Ti", "4h", 0, 0.1699, 0.5], ["Te", "4i", 0.2025, 0, 0.6958], ["Te", "8j", 0.2526, 0.3223, 0.7096]], "relaxed_in": "r²SCAN+rVV10", "starting_structure": "a calculated one from the Alexandria database"}, "values": {"sites": {"Np": {"isomer_shift_mm_per_s": 21, "quadrupole_coupling_mm_per_s": null}}}, "ground_state": {"method": "r²SCAN+rVV10", "program": "dft", "energy_above_hull_meV_per_atom": 42, "magnetic_order": "antiferromagnetic"}, "notes_on_the_results": {"notes": ["At Np the calculation gives a quadrupole coupling eQVzz of −17.48 mm/s, from Vzz = −8.93 at 26° to its shortest bond (to Te) and η = 0.93, with Vzz in 10²¹ V/m².", "No quadrupole coupling is given as a value, since the f shell may be partly filled, and this calculation can't be relied on for which of its orbitals are filled.", "No hyperfine field is given, since at Np it usually comes mostly from the 5f electrons' orbital moment, which needs spin–orbit coupling.", "The remaining notes are on the crystal's structure and ground state.", "Against the structure on which the magnetic orders were first compared, the lowest one's relaxation strains the crystal by up to 1.3%.", "The ground state's bands, in r²SCAN+rVV10, touch or overlap only slightly, and that functional can close a real gap.", "Spin–orbit coupling takes the ground state's density of states at the Fermi level from 0.03 to 0.06 per eV per atom."]}, "run_times": {"this_property": ["r²SCAN+rVV10 single point with electric field gradients, 2 runs (24 atoms, spin-polarised, 800 eV cutoff): 8.5 min (126 k-points) and 30 min (252 k-points) on 32 vCPUs (AMD EPYC)."]}}